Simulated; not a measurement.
{"material": "Pbcn Mo₂C(010) on I4/mcm FeSn₂(110)", "family": "joints between two conductors", "design": {"substrate": "FeSn2", "film": "Mo2C", "fit": 1}, "method": "One abrupt interface between two stoichiometric slabs in vacuum, at 0 K, with the film strained to the substrate. Indices are on the axes of each space group's standard setting. Each crystal was relaxed beforehand in r²SCAN+rVV10 in VASP. The learned potential PET-MAD ranked its faces and endings, and with D3 chose the arrangement, and but for magnetic metals and some other magnets set the film's thinning and inner displacements and each slab's far face, which DFT holds as they are. r²SCAN+rVV10 in our DFT code (PAW, 480 eV, dipole correction) relaxed up to 6 Å on each side of the interface, and the same atoms of each slab alone, for up to three pairs of endings. The values are those of the pair with the highest work of separation less the cost of its two cuts, which is the potential's less what the bare slabs gain in DFT.", "check_against_measurements": {"summary": "The works were compared with published values for 30 pairs. The 6 pairs of solid elements, whose values rest on estimated surface energies, were 0.27 J/m² off (root mean square), but the 24 of a metal on a carbide, nitride or boride, mostly measured as liquid drops and then raised by 28% (the median by which the solid metals' calculated surface energies exceed their liquids' measured surface tensions), were 1.3 J/m² too high on average, and their differences hardly beat predicting none (1.15 against 1.26 J/m²). The work functions of 41 faces, nearly all of elements, were 0.31 eV off, and 0.11 eV too low on average. Works between other compounds, and the distance, are unchecked. About a fifth of the library was added after this comparison: most of its magnets, ordered alloys and semimetals, every crystal of over 24 atoms, and those with Pr, Nd or a noble gas.", "properties": {"work of separation": {"bar": "missed, with an error in a change of 1.18 J/m², against a bar of 0.45 and 1.44 for predicting no change", "least_change_taken_as_resolved": "1.45 J/m²"}, "contact potential": {"bar": "missed, with an error in a change of 0.41 eV, against a bar of 0.30 and 0.82 for predicting no change", "least_change_taken_as_resolved": "0.45 eV"}}}, "warnings": ["r²SCAN often makes a magnetic metal's moments too large, as it may FeSn₂'s.", "Nothing tests how far the two crystals would react in time, or whether this interface could be grown. Other faces, endings or oxygen contents can give very different values."], "substrate": {"formula": "FeSn2", "space_group": "I4/mcm", "lattice_lengths_A": [6.555, 6.555, 5.298], "face": "(110)", "cells_in_the_ending": 1, "outer_planes_before_relaxing": "Sn₂, Fe₄ at 0.8 Å, Sn₂ at 1.6 Å", "on_the_relaxed_bare_face": "each element's outermost atom lies at a depth of 0.0 Å for Sn and 1.0 Å for Fe", "space_group_note": "The group is that without the spins. The cell was relaxed in a magnetic order of lower symmetry.", "bare_work_function_eV": 4.48}, "film": {"formula": "Mo2C", "space_group": "Pbcn", "lattice_lengths_A": [4.721, 6.046, 5.207], "face": "(010)", "cells_in_the_ending": 1, "outer_planes_before_relaxing": "Mo₂C, Mo₂C at 1.5 Å", "on_the_relaxed_bare_face": "each element's outermost atom lies at a depth of 0.0 Å for C and 0.2 Å for Mo", "note": "The lattice lengths are the unstrained crystal's, and the bare levels the strained film's.", "bare_work_function_eV": 4.46}, "fit": "2 cells of Mo₂C(010) on 1 of FeSn₂(110), with [001] along [001], in 49.1 Å² and 84 atoms; the film is strained by +1.7% and −1.8% in the plane and +0.3% along its normal", "values": {"work_of_separation_J_per_m2": 3.2, "shortest_distance_across_A": 2.0, "contact_potential_eV": -0.02}, "standard_errors": {}, "definitions": {"work_of_separation_J_per_m2": "The energy to part the interface into two relaxed slabs, with the film still strained.", "shortest_distance_across_A": "The shortest distance between an atom of the substrate and one of the film.", "contact_potential_eV": "The film's work function less the substrate's, on the bare faces that join."}, "search": ["the learned potential PET-MAD, with D3's dispersion, relaxed 48 placings of 6 pairs of endings, and has a work of separation of 3.31 J/m² for this one", "FeSn₂ ends, before relaxing and in one cell of its face, in Sn₂, Fe₄ at 0.8 Å, Sn₂ at 1.6 Å", "Mo₂C ends, before relaxing and in one cell of its face, in Mo₂C, Mo₂C at 1.5 Å", "the potential has no spin, and was given Cr in place of Fe", "in the search, magnetic FeSn₂ kept its bulk's structure throughout"], "other_endings": ["in the same DFT with Mo₂C ending in another arrangement of the same planes, which ranks 0.61 J/m² behind: contact potential −0.27 eV and work of separation 2.57 J/m², with a bare work function of 4.21 eV for Mo₂C and C–Fe nearest across (its joined cell's furthest atom, of Sn, moved 0.44 Å)", "in the same DFT with FeSn₂ ending in Sn₄, Sn₂ at 1.5 Å, Fe₄ at 2.3 Å and Mo₂C ending in another arrangement of the same planes, which ranks 0.93 J/m² behind: contact potential −0.31 eV and work of separation 2.34 J/m², with a bare work function of 4.52 eV for FeSn₂, a bare work function of 4.21 eV for Mo₂C and C–Sn nearest across (its joined cell's furthest atom, of Mo, moved 0.27 Å)"], "bonding": "shortest distance across 2.00 Å (C–Fe, the film's atom first); contacts within 1.17 times their covalent radii and 0.7 Å of both atoms' shortest: C–Fe 4.1 per nm² at 2.00–2.18 Å, Mo–Sn 12.2 per nm² at 2.56–3.34 Å, Mo–Fe 8.1 per nm² at 2.76–2.80 Å", "magnetism": ["bulk FeSn₂ is antiferromagnetic, with 2.4 µB on Fe, which came lowest from 7 collinear starts in VASP's r²SCAN before it was relaxed, by 20 meV for each magnetic atom; longer and non-collinear orders weren't tried, and the real crystal's may differ", "in our DFT code's spheres, which differ from VASP's, its magnetic atoms nearest the interface have 2.2 to 2.7 µB on Fe, against 2.7 µB on Fe at the bare face; inside the slab they have 2.4 to 2.5 µB on Fe", "FeSn₂'s cells are counted as magnetic ones, and its slab's moments needn't cancel", "with spins started as in the bulk, the joined cell has 0.5 µB, and its parts 0.0"], "moments_of_the_structures_atoms_bohr_magnetons": [0.05, 0.05, -0.04, -0.04, -0.0, -0.0, 2.56, 2.56, -2.56, -2.55, 0.0, 0.0, 0.01, 0.01, -0.0, -0.0, 0.0, 0.0, 2.43, 2.47, -2.49, -2.48, 0.01, 0.01, -0.0, -0.0, 0.01, 0.01, -0.0, -0.0, 2.68, 2.72, -2.28, -2.17, 0.03, 0.03, -0.05, -0.06, -0.0, -0.0, -0.02, -0.02, -0.0, -0.0, 0.0, -0.0, -0.0, -0.0, 0.01, 0.0, -0.0, -0.0, 0.02, 0.02, 0.0, 0.0, -0.0, -0.02, 0.0, 0.01, -0.07, -0.07, -0.0, -0.0, -0.01, -0.01, -0.01, -0.01, 0.0, -0.0, -0.01, -0.01, -0.0, -0.0, 0.0, -0.0, 0.0, 0.0, 0.03, 0.03, -0.0, 0.02, 0.01, 0.01], "structure": {"cell_A": [[5.298, 0.0, 0.0], [0.0, 9.27, 0.0], [0.0, 0.0, 38.4]], "symbols": "Sn Sn Sn Sn Sn Sn Fe Fe Fe Fe Sn Sn Sn Sn Sn Sn Sn Sn Fe Fe Fe Fe Sn Sn Sn Sn Sn Sn Sn Sn Fe Fe Fe Fe Sn Sn Mo Mo C C Mo Mo Mo Mo C C Mo Mo Mo Mo C C Mo Mo Mo Mo C C Mo Mo Mo Mo C C Mo Mo Mo Mo C C Mo Mo Mo Mo C C Mo Mo Mo Mo C C Mo Mo", "substrate_atoms": 36, "positions_from_the_learned_potential_A": [[2.65, 3.81, 6.87], [0.0, 5.46, 6.87], [0.0, 8.45, 6.87], [2.65, 0.82, 6.87], [0.0, 2.32, 8.36], [2.65, 6.95, 8.36], [1.32, 0.0, 9.19], [3.97, 0.0, 9.19], [3.97, 4.63, 9.19], [1.32, 4.63, 9.19], [2.65, 2.32, 10.01], [0.0, 6.95, 10.01], [2.65, 8.45, 11.51], [0.0, 0.82, 11.51], [0.0, 3.81, 11.51], [2.65, 5.46, 11.51], [0.0, 6.95, 13.0], [2.65, 2.32, 13.0], [1.32, 4.63, 13.82], [3.97, 4.63, 13.82], [3.97, 0.0, 13.82], [1.32, 0.0, 13.82], [2.65, 6.95, 14.65], [0.0, 2.32, 14.65], [2.65, 3.81, 16.14], [0.0, 5.46, 16.14], [0.0, 8.45, 16.14], [2.65, 0.82, 16.14], [0.0, 2.32, 17.63], [2.65, 6.95, 17.63], [1.32, 0.0, 18.46], [3.97, 0.0, 18.46], [3.97, 4.63, 18.46], [1.32, 4.63, 18.46], [2.65, 2.32, 19.28], [0.0, 6.95, 19.28], [2.23, 8.28, 31.29], [0.4, 0.93, 31.29], [3.97, 9.24, 31.53], [1.32, 6.92, 29.97], [4.88, 8.11, 29.92], [3.06, 1.11, 29.92], [0.41, 1.12, 28.45], [2.23, 8.1, 28.45], [3.97, 6.93, 28.43], [1.32, 9.24, 26.91], [3.06, 1.16, 26.9], [4.88, 8.06, 26.91], [2.21, 8.07, 25.4], [0.43, 1.15, 25.4], [3.97, 9.25, 25.44], [1.28, 6.85, 23.92], [4.84, 8.05, 23.95], [3.1, 1.17, 23.94], [0.48, 1.18, 22.5], [2.16, 8.04, 22.51], [3.89, 6.86, 22.34], [1.32, 9.24, 20.87], [3.1, 0.85, 21.21], [4.84, 8.37, 21.24], [2.23, 3.65, 31.29], [0.4, 5.57, 31.29], [3.97, 4.61, 31.53], [1.32, 2.29, 29.97], [4.88, 3.47, 29.92], [3.06, 5.74, 29.92], [0.41, 5.75, 28.45], [2.23, 3.47, 28.45], [3.97, 2.29, 28.43], [1.32, 4.61, 26.91], [3.06, 5.79, 26.9], [4.88, 3.43, 26.91], [2.24, 3.44, 25.43], [0.4, 5.77, 25.43], [3.97, 4.61, 25.42], [1.36, 2.37, 23.91], [4.9, 3.51, 23.84], [3.03, 5.7, 23.84], [0.37, 5.73, 22.33], [2.27, 3.49, 22.32], [4.04, 2.36, 22.33], [1.32, 4.62, 20.66], [3.07, 5.62, 20.74], [4.88, 3.6, 20.75]], "relaxed_positions_A": [[2.65, 3.81, 6.87], [0.0, 5.46, 6.87], [0.0, 8.45, 6.87], [2.65, 0.82, 6.87], [0.0, 2.32, 8.36], [2.65, 6.95, 8.36], [1.32, 0.0, 9.19], [3.97, 0.0, 9.19], [3.97, 4.63, 9.19], [1.32, 4.63, 9.19], [2.65, 2.32, 10.01], [0.0, 6.95, 10.01], [2.65, 8.45, 11.51], [0.0, 0.82, 11.51], [0.0, 3.81, 11.51], [2.65, 5.46, 11.51], [0.0, 6.95, 13.0], [2.65, 2.32, 13.0], [1.32, 4.63, 13.82], [3.97, 4.63, 13.82], [3.97, 0.0, 13.82], [1.32, 0.0, 13.82], [2.65, 6.96, 14.69], [-0.0, 2.31, 14.69], [2.64, 3.81, 16.08], [0.01, 5.46, 16.08], [0.0, 8.44, 16.18], [2.65, 0.83, 16.17], [-0.03, 2.3, 17.74], [2.68, 6.97, 17.74], [1.32, -0.0, 18.79], [3.97, -0.0, 18.53], [3.97, 4.63, 18.31], [1.32, 4.64, 18.43], [2.6, 2.62, 19.14], [0.04, 6.65, 19.13], [2.24, 8.3, 31.22], [0.41, 0.95, 31.22], [3.97, 9.26, 31.46], [1.32, 6.94, 29.91], [4.88, 8.13, 29.86], [3.06, 1.13, 29.86], [0.41, 1.13, 28.38], [2.24, 8.12, 28.39], [3.97, 6.94, 28.37], [1.32, 9.26, 26.85], [3.06, 1.18, 26.84], [4.88, 8.08, 26.84], [2.23, 8.08, 25.35], [0.42, 1.17, 25.35], [3.97, 9.26, 25.36], [1.3, 6.91, 23.84], [4.85, 8.1, 23.83], [3.1, 1.16, 23.83], [0.44, 1.16, 22.41], [2.21, 8.1, 22.41], [3.92, 6.91, 22.25], [1.32, 9.26, 20.79], [3.1, 0.92, 20.99], [4.84, 8.34, 20.99], [2.24, 3.66, 31.22], [0.41, 5.59, 31.22], [3.97, 4.63, 31.46], [1.32, 2.31, 29.91], [4.88, 3.49, 29.86], [3.06, 5.76, 29.86], [0.41, 5.77, 28.38], [2.24, 3.48, 28.39], [3.97, 2.31, 28.37], [1.32, 4.63, 26.85], [3.06, 5.81, 26.84], [4.88, 3.44, 26.84], [2.24, 3.46, 25.36], [0.41, 5.8, 25.36], [3.97, 4.63, 25.36], [1.35, 2.35, 23.84], [4.9, 3.52, 23.79], [3.04, 5.74, 23.79], [0.39, 5.75, 22.3], [2.25, 3.5, 22.3], [4.03, 2.35, 22.25], [1.32, 4.63, 20.62], [3.09, 5.61, 20.76], [4.86, 3.64, 20.76]], "largest_force_eV_per_A": 0.048}, "run_times": ["structure search with the learned potential PET-MAD and D3 (84 atoms): 315 s on 16 vCPUs (Intel Xeon).", "r²SCAN+rVV10 relaxation of a slab in our DFT code, 7 runs (36 to 84 atoms): 103 to 3,589 s each on 16 vCPUs (AMD EPYC, Intel Xeon).", "r²SCAN+rVV10 single point of a slab in our DFT code, 2 runs (84 atoms): 548 to 643 s each on 60 vCPUs (Intel Xeon).", "r²SCAN+rVV10 single point of a slab in our DFT code, 4 runs (36 to 48 atoms): 41 to 101 s each on 16 vCPUs (AMD EPYC, Intel Xeon).", "r²SCAN+rVV10 single point of a slab in our DFT code (84 atoms): 1,718 s on 60 vCPUs (Intel Xeon)."]}